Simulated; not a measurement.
{"formula": "BiIn3Br6", "space_group": "P2_1/c", "property": "electric field gradients and quadrupole couplings", "method": {"name": "r²SCAN+rVV10", "program": "dft", "known_error": "In our tests on 74 crystals, 83 quadrupole couplings of various elements lay typically 10% from the measured ones, and within 25% four times in five, though small ones can be far off."}, "notes": ["The gradients are for atoms at rest. Vzz is the tensor's principal value of largest size. A coupling is the size of eQVzz/h, for the isotope's tabulated quadrupole moment Q (Stone, IAEA, INDC(NDS)-0833, 2021, and for Bi arXiv:2503.19488). A site's number counts its element's sites in the structure's order. The gradients are calculated with harder PAW data than usual, which can change the gradients at elements other than Bi by about a tenth.", "Spin–orbit coupling is left out, which can move the gradients at and beside Bi and In. In our tests it moved some heavy elements' by next to nothing, and Bi's in Bi₂Se₃ by over half.", "The remaining notes are on the crystal's structure and ground state.", "Without spin–orbit coupling, the gap in r²SCAN+rVV10 of a compound of Pb, Bi or Po can be far wider than the real one, as it is in PbTe and Bi₂Te₃.", "With spin–orbit coupling a gap in r²SCAN+rVV10 is usually too narrow, so it needn't be nearer the real one than the gap without."], "caution": "Some of these results are doubtful; see the notes after them.", "values": {"sites": {"Bi": {"Vzz_1e21_V_per_m2": -7.45, "asymmetry": 0.1, "Vzz_axis": "towards a neighbouring Br", "isotope": "209Bi", "quadrupole_coupling_size_MHz": 76.0, "highest_NQR_line_MHz": 12.7}, "In1": {"Vzz_1e21_V_per_m2": 2.28, "asymmetry": 0.59, "isotope": "115In", "quadrupole_coupling_size_MHz": 42.6, "highest_NQR_line_MHz": 6.89}, "In2": {"Vzz_1e21_V_per_m2": -1.84, "asymmetry": 0.96, "isotope": "115In", "quadrupole_coupling_size_MHz": 34.3, "highest_NQR_line_MHz": 5.27}, "Br1": {"Vzz_1e21_V_per_m2": 16.6, "asymmetry": 0.72, "isotope": "79Br", "quadrupole_coupling_size_MHz": 124, "highest_NQR_line_MHz": 67.1}, "Br2": {"Vzz_1e21_V_per_m2": 23.9, "asymmetry": 0.09, "isotope": "79Br", "quadrupole_coupling_size_MHz": 178, "highest_NQR_line_MHz": 89.3}, "Br3": {"Vzz_1e21_V_per_m2": 19.1, "asymmetry": 0.32, "isotope": "79Br", "quadrupole_coupling_size_MHz": 142, "highest_NQR_line_MHz": 72.4}}}, "structure": {"cell": {"a": 7.204, "b": 8.687, "c": 12.584, "beta": 119.88}, "sites": [["Bi", "2a", 0, 0, 0], ["In", "2d", 0.5, 0, 0.5], ["In", "4e", 0.3077, 0.0919, 0.7554], ["Br", "4e", 0.083, 0.0662, 0.243], ["Br", "4e", 0.2147, 0.7087, 0.0743], ["Br", "4e", 0.3835, 0.1605, 0.0487]], "relaxed_in": "r²SCAN+rVV10", "starting_structure": "a calculated one from the Alexandria database"}, "ground_state": {"method": "r²SCAN+rVV10", "program": "dft", "energy_above_hull_meV_per_atom": 72, "magnetic_order": "none"}, "notes_on_the_results": {"notes": ["Among the atoms of Bi, Vzz lies along 2 different directions.", "By Löwdin's projections, Bi's p orbital along the axis of Vzz holds 0.69 electrons, and the two across it 0.67 each on average. These counts move charge from anions to cations, so they compare only between sites with like neighbours, and to about 0.03 electron. In our tests an imbalance of under 0.2 electron followed the gradient poorly.", "Where the asymmetry is near 1, Vzz's sign and axis say little."]}, "run_times": {"this_property": ["r²SCAN+rVV10 single point with electric field gradients (20 atoms, 60 k-points, 800 eV cutoff): 93 s on 16 vCPUs (Intel Xeon).", "r²SCAN+rVV10 single point (20 atoms, 60 k-points): 23 s on 16 vCPUs (Intel Xeon).", "Together these used 31 vCPU-minutes."]}}